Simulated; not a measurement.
{"formula": "CaNiIrGa2", "space_group": "I-4m2", "property": "electric field gradients and quadrupole couplings", "method": {"name": "r²SCAN", "program": "our DFT code", "known_error": "These runs use's own PAW data, which differ from the ground state's."}, "notes": ["The gradients are for atoms at rest. Vzz is the tensor's principal value of largest size. A coupling is the size of eQVzz/h, for the isotope's tabulated quadrupole moment Q (Stone, IAEA, INDC(NDS)-0833, 2021).", "Spin–orbit coupling is left out, which can move the gradients at and beside Ir. In our tests it moved some heavy elements' by next to nothing, and Bi's in Bi₂Se₃ by over half."], "caution": "Some of these results are doubtful; see the notes after them.", "structure": {"cell": {"a": 4.06, "c": 10.496}, "sites": [["Ca", "2a", 0, 0, 0], ["Ni", "2c", 0, 0.5, 0.25], ["Ir", "2d", 0, 0.5, 0.75], ["Ga", "4e", 0, 0, 0.3754]], "relaxed_in": "r²SCAN", "starting_structure": "a calculated one from the Alexandria database"}, "values": {"sites": {"Ca": {"Vzz_1e21_V_per_m2": -2.39, "asymmetry": 0.0, "isotope": "43Ca", "quadrupole_coupling_size_MHz": 2.36, "highest_NQR_line_MHz": 0.506}, "Ni": {"Vzz_1e21_V_per_m2": -0.3, "asymmetry": 0.0, "isotope": "61Ni", "quadrupole_coupling_size_MHz": 1.18, "highest_NQR_line_MHz": 0.588}, "Ir": {"Vzz_1e21_V_per_m2": 2.8, "asymmetry": 0.0, "Vzz_axis": "along c", "isotope": "191Ir", "quadrupole_coupling_size_MHz": 55.3, "highest_NQR_line_MHz": 27.7}, "Ga": {"Vzz_1e21_V_per_m2": -4.91, "asymmetry": 0.47, "isotope": "69Ga", "quadrupole_coupling_size_MHz": 20.3, "highest_NQR_line_MHz": 10.5}}}, "ground_state": {"method": "r²SCAN", "program": "our DFT code", "energy_above_hull_meV_per_atom": 26, "magnetic_order": "none"}, "notes_on_the_results": {"notes": ["At Ir, a coarser mesh of k-points changes the gradient by 6%.", "By Löwdin's projections in our DFT code, Ir's d orbitals hold 8.14 electrons, and dxy + dx²−y² − (dxz + dyz)/2 − dz² is −0.08, with z along the axis of Vzz. These counts move charge from anions to cations, so they compare only between sites with like neighbours, and to about 0.03 electron. A positive imbalance makes Vzz more positive, but uneven p orbitals, which aren't counted, often outweigh it.", "The gradient at Ir is less sure than the known error says.", "The gradient at Ni is less sure than the known error says. In our repeats of gradients over 0.3 × 10²¹ V/m² that passed our other checks, our DFT code's and VASP's sizes differed by over a quarter at 17 of 48 sites of Ni, against 4% of the sites of most other elements.", "At Ca, Ni and Ga, a coarser mesh of k-points may change the gradient by up to a quarter, or by 0.04 × 10²¹ V/m² where it is small."]}, "run_times": {"this_property": ["Our DFT code, r²SCAN single point with electric field gradients (5 atoms, 4,608 k-points): 62 s on 4 vCPUs (Intel Xeon).", "Our DFT code, r²SCAN single point with electric field gradients on a coarser k-mesh as a check (5 atoms, 2,048 k-points): 29 s on 4 vCPUs (Intel Xeon).", "Our DFT code, r²SCAN single point (5 atoms, 972 k-points): 18 s on 4 vCPUs (AMD EPYC).", "Together these used 7.3 vCPU-minutes."]}}